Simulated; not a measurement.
{"formula": "Mn2SiO4", "space_group": "Pnma", "property": "relaxed structure and ground state", "method": {"name": "r²SCANh", "program": "dft", "in_general": "The crystal is relaxed with density functional theory in a plane-wave PAW code, using r²SCANh, a hybrid of r²SCAN with a tenth of exact exchange, with spin. DFT starts from a learned potential's guess (PET-MAD or PET-OMat) where that lies near the starting structure, and from the starting structure too where the guess goes far. A few collinear magnetic orders are tried wherever a moment survives, and the relaxation keeps the starting symmetry unless such an order lowers it. All this is at 0 K, for perfectly ordered crystals, without zero-point energy, spin–orbit coupling, a Hubbard U or long-range dispersion forces. Here r²SCAN relaxes each crystal first and searches its magnetic orders. r²SCANh then relaxes it again on a coarser k-mesh, and its energy is corrected to the usual mesh by the change that r²SCAN shows between the two. That leaves an error of about 2 meV per atom in an insulator, and up to 20 in a metal. Where both functionals give a crystal no moments and a gap of over 0.15 eV, and r²SCAN shows that the coarser mesh displaces its structure, that is corrected in the same way."}, "values": {"volume_Å3_per_atom": 11.47, "density_g_per_cm3": 4.18, "formation_energy_eV_per_atom": -2.518, "band_gap_eV": 3.41, "least_direct_gap_eV": 3.41, "magnetic_order": "antiferromagnetic", "net_spin_moment_μB_per_formula_unit": 0.0, "largest_atomic_spin_moment_μB": 4.25}, "structure": {"cell": {"a": 10.531, "b": 6.244, "c": 4.885}, "sites": [["Mn", "4a", 0, 0, 0], ["Mn", "4c", 0.2188, 0.25, 0.4855], ["Si", "4c", 0.4033, 0.25, 0.9268], ["O", "4c", 0.047, 0.25, 0.711], ["O", "4c", 0.4064, 0.25, 0.2576], ["O", "8d", 0.164, 0.541, 0.2864]], "relaxed_in": "r²SCANh", "starting_structure": "a measured one from the Crystallography Open Database", "before_relaxation": {"space_group": "Pnma", "cell": {"a": 10.6, "b": 6.258, "c": 4.903}, "sites": [["Mn", "4a", 0, 0, 0], ["Mn", "4c", 0.2197, 0.25, 0.488], ["Si", "4c", 0.4034, 0.25, 0.9275], ["O", "4c", 0.044, 0.25, 0.711], ["O", "4c", 0.4069, 0.25, 0.2577], ["O", "8d", 0.1636, 0.5417, 0.2874]]}}, "measured": ["Measured at an unlisted temperature: a = 10.600 Å, b = 6.258 Å and c = 4.903 Å (Yamazaki and Toraya, Journal of Applied Crystallography, 1999; COD 9015849). The relaxed volume is 1.2% smaller. In the measured cell, the relaxed fractional coordinates put every atom within 0.04 Å of its measured place."], "notes_on_the_results": {"notes": ["Relaxed Mn₂SiO₄: space group Pnma, 28 atoms in the primitive cell, 11.47 Å³ per atom, 4.18 g/cm³", "Neighbours: Mn1 has 6 O (2 at 2.16, 2 at 2.19 and 2 at 2.24 Å) [MnO₆ octahedron, angles 72 to 108°]. Mn2 has 6 O at 2.12 to 2.32 Å [MnO₆ octahedron, angles 68 to 116°]. Si has 4 O (1 at 1.62, 2 at 1.64 and 1 at 1.66 Å) [SiO₄ tetrahedron, angles 103 to 115°]. O1 has 1 Si at 1.66 Å and 3 Mn (1 at 2.12 and 2 at 2.16 Å). O2 has 1 Si at 1.62 Å and 3 Mn (2 at 2.19 and 1 at 2.27 Å). O3 has 1 Si at 1.64 Å and 3 Mn (1 at 2.14, 1 at 2.24 and 1 at 2.32 Å). The shortest Mn–Si distance is 2.80 Å, Mn–Mn 3.12 Å and Si–Si 3.80 Å.", "Formation energy: −2.518 eV per atom, from antiferromagnetic δ-Mn (space group Im-3m, not its usual form), Si (space group Fd-3m) and O₂ molecules.", "Magnetism: antiferromagnetic, with no net moment. Spins are parallel out to 3.35 Å, and opposed in all of the Mn1–Mn2 pairs at 3.66 Å and in all at 3.75 Å. The spins form alternating (001) layers, 2.4 Å apart. The moments within atomic spheres, whose radii are about 0.4 of each atom's shortest bond and so grow with it, are Mn1 ±4.25, Mn2 ±4.22, O1 ±0.04, O2 ±0.08 μB. r²SCAN searched the magnetic orders from 37 collinear starts, and its best with opposed spins was then relaxed in r²SCANh, as were parallel spins. In r²SCANh it lies 28 meV per Mn below them. In r²SCAN itself, the best order with opposed spins lies 38 meV per Mn below parallel spins.", "r²SCAN had relaxed the crystal to 11.50 Å³ per atom.", "Band gap (r²SCANh): 3.41 eV, direct, at Γ. The valence bands are as high at the zone-boundary point k = (0.5, 0, 0), to within 0.01 eV. On this structure r²SCAN's gap is 2.28 eV, and direct. Here k is in the reciprocal axes of the conventional cell."]}, "run_times": {"this_calculation": ["The learned potential PET-OMat, first guess at the structure, which DFT may not use (28 atoms): 11 s on 4 vCPUs (Intel Xeon).", "r²SCAN single point, 25 runs (spin-polarised): from 16 s (28 atoms, 16 k-points, light settings) to 68 s (28 atoms, 36 k-points) on 4 vCPUs, summing to 14 min.", "r²SCAN single point, 20 runs (spin-polarised): from 6 s (28 atoms, 16 k-points, light settings) to 45 s (28 atoms, 120 k-points) on 16 vCPUs, summing to 5.5 min.", "r²SCAN relaxation, 3 runs (28 atoms, 36 k-points, spin-polarised, 6 steps): 39 s to 1.7 min each on 16 vCPUs, summing to 3.5 min.", "r²SCANh single point, 4 runs (28 atoms, 18 k-points, spin-polarised): 1.7 to 2.6 min each on 16 vCPUs (AMD EPYC), summing to 8.2 min.", "PBEsol+U single point, 2 runs (28 atoms, 8 k-points, spin-polarised): 21 to 22 s each on 4 vCPUs (Intel Xeon).", "r²SCANh relaxation, 2 runs (28 atoms, 18 k-points, spin-polarised, 4 steps): 4.6 to 5.2 min each on 16 vCPUs (AMD EPYC).", "r²SCAN single point with band energies, 2 runs (28 atoms, 120 k-points, spin-polarised): 41 s (bands at 89 k-points) and 57 s (bands at 25 k-points) on 16 vCPUs.", "r²SCANh single point with band energies (28 atoms, 30 k-points, bands at 3 k-points, spin-polarised): 3.7 min on 16 vCPUs (AMD EPYC).", "Together these used 9.6 vCPU-hours."]}}